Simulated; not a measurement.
{"formula": "Sr10Fe10O27", "space_group": "Pmm2", "property": "band gap", "method": {"name": "HSE06, without phonons or spin–orbit coupling", "program": "dft", "known_error": "In our tests HSE06 left no gap in two magnets that are measured to have one of about 1 eV or more."}, "notes": ["The calculation keeps the crystal's symmetry, so it could miss a gap that needs orbitals or charges to order, or atoms to pair.", "The remaining notes are on the crystal's structure and ground state.", "r²SCAN+U can choose the wrong magnetic order, or give one to a crystal that really has none."], "caution": "The crystal's structure or ground state is in some doubt; see the notes after the results.", "structure": {"cell": {"a": 3.808, "b": 7.793, "c": 19.483}, "sites": [["Sr", "2g", 0, 0.2353, 0], ["Sr", "2g", 0, 0.2349, 0.1977], ["Sr", "2g", 0, 0.2437, 0.3982], ["Sr", "2g", 0, 0.2492, 0.7966], ["Sr", "2g", 0, 0.2564, 0.5938], ["Fe", "1c", 0.5, 0, 0.0982], ["Fe", "1c", 0.5, 0, 0.2974], ["Fe", "1c", 0.5, 0, 0.4975], ["Fe", "1c", 0.5, 0, 0.6971], ["Fe", "1c", 0.5, 0, 0.8967], ["Fe", "1d", 0.5, 0.5, 0.0901], ["Fe", "1d", 0.5, 0.5, 0.3007], ["Fe", "1d", 0.5, 0.5, 0.4961], ["Fe", "1d", 0.5, 0.5, 0.697], ["Fe", "1d", 0.5, 0.5, 0.8973], ["O", "1a", 0, 0, 0.0976], ["O", "1a", 0, 0, 0.2962], ["O", "1a", 0, 0, 0.4985], ["O", "1a", 0, 0, 0.8957], ["O", "1b", 0, 0.5, 0.1089], ["O", "1b", 0, 0.5, 0.2775], ["O", "1b", 0, 0.5, 0.4974], ["O", "1b", 0, 0.5, 0.7008], ["O", "1c", 0.5, 0, 0.1975], ["O", "1c", 0.5, 0, 0.394], ["O", "1c", 0.5, 0, 0.6037], ["O", "1c", 0.5, 0, 0.792], ["O", "1c", 0.5, 0, 0.9992], ["O", "1d", 0.5, 0.5, 0.3966], ["O", "1d", 0.5, 0.5, 0.598], ["O", "1d", 0.5, 0.5, 0.8037], ["O", "1d", 0.5, 0.5, 0.9924], ["O", "2h", 0.5, 0.2367, 0.6986], ["O", "2h", 0.5, 0.2479, 0.4971], ["O", "2h", 0.5, 0.2591, 0.1021], ["O", "2h", 0.5, 0.2591, 0.2909], ["O", "2h", 0.5, 0.2642, 0.8979]], "relaxed_in": "r²SCAN+U (U = 2.5 eV on Fe)", "starting_structure": "a calculated one from the Materials Project"}, "values": {"band_gap_eV": 0.0, "sizes_of_the_largest_moments_within_atomic_spheres_μB": {"Fe": 3.89, "O": 0.22}}, "ground_state": {"method": "r²SCAN+U", "program": "dft", "energy_above_hull_meV_per_atom": 34, "band_gap_eV": 0.0, "magnetic_order": "ferrimagnetic", "kind_of_order_is_decided_in_this_method": false}, "notes_on_the_results": {"notes": ["Neither spin has a gap at the Fermi level in HSE06.", "The remaining notes are on the crystal's structure and ground state.", "The magnetic order is undecided, since the lowest states are too close to rank with confidence.", "The crystal comes out as a metal with its U, which suits insulators: a U favours moments, and an order of charges or orbitals that would open a gap can be missed."]}, "run_times": {"this_property": ["HSE06 single point with band energies, 2 runs (47 atoms, 24 k-points, bands at 6 k-points, spin-polarised): 3.3 to 5.9 min each on 32 vCPUs.", "PBEsol+U single point, 2 runs (47 atoms, 8 k-points, spin-polarised): 36 to 46 s each on 4 vCPUs.", "PBEsol+U search for the lowest filling of the orbitals (47 atoms, 8 k-points, spin-polarised, light settings): 2.9 min on 4 vCPUs (AMD EPYC).", "Together these used 5.2 vCPU-hours."]}}